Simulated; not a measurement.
{"material": "amorphous Ti₈₃Pb₁₇ oxide", "nominal_atomic_percent": {"O": 64.66, "Pb": 6.01, "Ti": 29.33}, "how_its_cells_were_made": "The learned potential PET-MAD-S 1.6 cooled 6 melts of about 99 atoms (starting temperature 2900 to 3500 K) at 65 to 77 K/ps, with its pressure corrected to DFT's, to 45% of their starting temperature, and then to 300 K in a few ps. VASP, in r²SCAN+rVV10 without spin, then relaxed each glass's atoms and volume at 0 K. Springs kept the hot anions from pairing. So fast a quench leaves more disorder than a real glass has, and the composition may really crystallise or unmix.", "cell": "Number 3 of 6. One cell's values scatter about the glass's.", "atoms_in_the_cell": {"O": 64, "Pb": 6, "Ti": 29}, "structure": {"method": "A learned potential's quench, last relaxed in r²SCAN+rVV10 by our DFT code.", "cubic_cell_side_angstrom": 10.745, "positions_angstrom": {"O": [[5.66, 1.38, 5.13], [10.26, 1.36, 3.74], [4.16, 3.68, 5.59], [4.52, 9.81, 4.12], [9.54, 3.37, 2.22], [10.37, 4.92, 10.46], [9.51, 7.93, 3.45], [2.71, 7.17, 8.07], [0.1, 9.54, 7.76], [10.55, 2.87, 7.91], [6.51, 6.21, 7.08], [6.18, 10.02, 2.39], [7.58, 1.92, 3.34], [4.36, 7.64, 3.0], [4.47, 5.86, 1.06], [5.63, 8.8, 8.52], [4.65, 8.36, 6.12], [8.0, 5.05, 1.21], [1.96, 4.35, 6.85], [2.05, 6.71, 0.76], [5.49, 3.84, 10.25], [0.56, 7.38, 9.4], [3.06, 9.72, 9.62], [9.48, 7.5, 0.71], [8.94, 0.28, 1.69], [3.25, 9.68, 1.56], [8.44, 5.45, 3.69], [10.73, 5.85, 2.3], [5.41, 1.44, 1.79], [8.1, 1.46, 8.64], [1.17, 0.96, 5.84], [5.97, 4.1, 2.32], [6.88, 4.11, 4.86], [1.04, 0.33, 1.96], [7.6, 2.31, 0.42], [2.34, 1.51, 10.65], [2.42, 9.51, 7.08], [8.55, 4.7, 6.88], [10.39, 2.26, 10.74], [0.52, 5.33, 4.69], [9.3, 6.92, 5.71], [6.91, 7.52, 4.89], [1.4, 3.06, 4.73], [8.56, 1.87, 5.93], [6.96, 7.5, 2.18], [0.65, 9.8, 10.28], [8.78, 6.87, 8.63], [6.41, 3.06, 7.59], [2.09, 4.08, 9.87], [7.82, 8.98, 6.94], [7.5, 9.98, 4.39], [7.04, 10.14, 10.67], [5.29, 1.23, 9.6], [9.83, 10.04, 5.3], [3.37, 1.41, 3.45], [1.84, 7.61, 3.18], [3.19, 6.27, 5.35], [6.51, 6.33, 9.97], [1.78, 10.08, 4.24], [1.22, 2.73, 2.32], [8.18, 3.99, 9.31], [2.23, 1.97, 8.07], [2.53, 4.85, 3.06], [1.06, 7.93, 5.64]], "Pb": [[4.32, 0.08, 7.89], [8.97, 9.23, 9.36], [5.32, 8.58, 0.01], [3.72, 2.94, 1.37], [10.64, 5.97, 7.44], [3.62, 4.96, 8.48]], "Ti": [[1.25, 2.59, 9.61], [5.14, 0.71, 3.46], [8.62, 2.73, 7.55], [0.29, 7.05, 4.09], [8.64, 6.8, 2.18], [7.58, 3.82, 2.98], [0.45, 4.19, 3.1], [3.01, 9.13, 3.23], [8.62, 0.83, 4.44], [2.06, 10.51, 0.38], [2.95, 7.76, 6.4], [1.55, 8.87, 8.81], [7.56, 5.67, 8.59], [2.66, 4.59, 5.08], [6.06, 5.13, 0.63], [0.8, 9.88, 6.06], [1.56, 1.26, 3.83], [7.82, 5.75, 5.48], [7.14, 0.56, 1.23], [6.01, 8.52, 3.48], [1.2, 2.61, 6.73], [6.55, 2.38, 9.5], [0.26, 6.53, 0.27], [10.31, 1.43, 1.79], [5.81, 3.01, 5.85], [6.19, 8.07, 7.02], [8.55, 8.71, 5.28], [9.1, 3.69, 0.23], [3.1, 6.37, 2.17]]}}, "density": {"method": "The volume that VASP's r²SCAN+rVV10 gave after the learned potential's quench.", "known_error": "It was 4% from the measured density (root mean square) in 45 oxide glasses and dense films.", "g_per_cm3": 4.89}, "thermal_conductivity": {"method": "Calculated by the harmonic theory of Allen and Feldman, in r²SCAN+rVV10 without spin, by our plane-wave PAW DFT code. That relaxed the cell's atoms again at its volume, to 0.003 eV/Å, and found its force constants by perturbation theory, at 500 eV and Γ. They were interpolated to 4×4×4 wavevectors, with the long-ranged forces of the Born charges. A mode's diffusivity sums its couplings to the others by the heat flux, and we gave that sum's delta function a Gaussian's standard deviation of 1.1 meV, which is four spacings of the lower half of the modes. The modes have Bose–Einstein statistics, and the structure is frozen at every temperature. Anharmonicity, the long free paths of sound waves, any electrons' heat and a film's interfaces are left out.", "known_error": "It usually reads low, and it failed its check on films. For about 55 bulk oxide glasses at room temperature, it gave a median 0.8 of the measured value, and 0.65 to 1.1 for eight in ten. About a quarter of those were measured as diffusivities, which we multiplied by our own heat capacities. For 19 oxide and nitride films the median was 0.8 too, but that range was 0.5 to 1.6, and it predicted the changes between one laboratory's films no better than assuming none. In–Zn and In–Ga–Zn oxides read 0.45 to 0.75, and no oxide of Hf or Zr could be checked. Other temperatures are nearly unchecked, and the cold values can be much lower still, as Si₃N₄'s was at 100 K.", "at_300_k_w_per_m_k": 0.938, "along_x_y_and_z_at_300_k_w_per_m_k": [0.914, 0.913, 0.987], "by_temperature_w_per_m_k": {"100 K": 0.421, "150 K": 0.616, "200 K": 0.76, "250 K": 0.863, "300 K": 0.938, "400 K": 1.03, "500 K": 1.09, "600 K": 1.12}}, "dielectric_response": {"method": "Perturbation theory in r²SCAN+rVV10 by our DFT code, on a shifted 2×2×2 mesh, with the ions' part from the harmonic modes at Γ. One soft mode can dominate that part in a cell.", "known_error": "These weren't themselves checked against measurements. In 356 oxide cells both constants were a median 2% above those of a method in VASP, whose static constant erred by about 25% against measured oxides. That one was 1.6 to 1.8 times too high for five of nine films with much La or Zr, and only 0.4 to 0.6 of the four highest measured constants, those of Nb₂O₅, SrTa₂O₆, LaLuO₃ and a bismuth borate.", "electronic_dielectric_constant": 5.37, "static_dielectric_constant": 29.9, "mean_born_charges_e": {"O": -2.66, "Pb": 3.46, "Ti": 5.15}}, "run_times": ["r²SCAN+rVV10 relaxation, perturbation theory with a field and Allen–Feldman sums in our DFT code (99 atoms): 567 s on 16 vCPUs (AMD EPYC)."]}